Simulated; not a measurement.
{"series": "A molecule breaks one of a surface atom's bonds (the etchant: HF; the surface: β-Si₃N₄(0001) with 6.0 NH₂ and 6.0 NH per nm²; the site: 1; the bond: to Cl; the atom's end groups: Cl; the atom's bonds to the solid: 3)", "what_changes": "the proton's relay", "about": "These values are gathered from the members' own records, and the series may have further members that aren't given here. A pair of members is compared in the methods that have both. The methods disagree on it if two put it in opposite orders, each by more than any stated margin, and it's otherwise too close to tell if one is within that margin. Signs are counted likewise. A percentage is null where the mean size is within the margin. Agreement between methods doesn't show that they're right.", "quantities": [{"quantity": "the barrier from the lowest earlier minimum on the surface to the saddle, in eV"}, {"quantity": "the largest rise on the whole way from the reactants to the products, any desorption included, in eV"}, {"quantity": "the saddle's energy from the gas, in eV"}, {"quantity": "the adsorption energy, in eV", "methods_and_checks": ["Plane-wave PAW DFT on slabs in VASP 6.6.1, with no zero-point terms. A learned potential proposed the structures, r²SCAN+rVV10 converged them, and any other method is a single point on those. Where 17 saddles from the same search were set against experiments, mostly for small molecules on silicon and metals, r²SCAN+rVV10's energy from the gas was off by 0.38 eV on average (70% of their mean size), and too low in 16. Against seven measured activation energies of eliminations from silanes, halodisilanes and germanes in the gas, r²SCAN+rVV10 with zero-point terms was off by 0.18 eV on average (8%), and missed our mark on the changes between like reactions (0.28 eV off, or about 100% of their mean size). On those molecules ωB97M-V (7%) and CCSD(T) (5%) met our marks. The highest step of one atom's removal didn't predict the measured activation energies of eight whole etches of Si and SiO₂, and missed our mark. Three of those, all by halogens or their atoms, had a stage for which no path to a stable product was found, and the other five were off by 0.8 eV on average (about 80%). These checks, and any counts of repeated searches, are from calculations in our DFT code, another code. The quickest 26 of 28 steps that were searched afresh in both codes had the same sort of outcome, though in one a search found only a part of the path. Their r²SCAN+rVV10 barriers and other energies differed by a mean 0.018 eV (under 2%), and by at most 0.05 eV but for two reaction energies (0.13 and 0.28 eV), whose searches probably found different products. The other 2 weren't compared. RPBE has no dispersion term, so can put a state that dispersion binds, as it does a large adsorbed molecule, far too high. The methods' agreement is therefore also counted without it. A value “on a cluster” is a hybrid's on the slab, corrected to the named method on a cluster that is cut from it, and so isn't independent of that hybrid's."], "members": [{"member": "H₂O", "note": "Its own record lists a doubt.", "r²SCAN+rVV10": -1.47, "CCSD(T) on a cluster": -1.32, "HSE06-D3(BJ)": -1.33, "rev-vdW-DF2": -1.33, "RPBE": -0.62, "ωB97M-V on a cluster": -1.34}, {"member": "none", "note": "Its own record lists a doubt.", "r²SCAN+rVV10": -0.82, "CCSD(T) on a cluster": -0.76, "HSE06-D3(BJ)": -0.76, "rev-vdW-DF2": -0.77, "RPBE": -0.47, "ωB97M-V on a cluster": -0.77}], "agreement": {"margin": 0.03, "all methods but CCSD(T) on a cluster and RPBE and ωB97M-V on a cluster": {"on_each_member's_sign": {"agree": 2, "disagree": 0}, "on_each_pair's_order": {"agree": 1, "disagree": 0}}, "all methods": {"on_each_member's_sign": {"agree": 2, "disagree": 0}, "on_each_pair's_order": {"agree": 1, "disagree": 0}}, "HSE06-D3(BJ) against r²SCAN+rVV10": {"on_each_member's_sign": {"agree": 2, "disagree": 0}, "on_each_pair's_order": {"agree": 1, "disagree": 0}, "mean_difference": 0.1, "mean_absolute_difference_as_percent_of_the_mean_size": 8.7, "mean_absolute_difference_in_changes_between_members_as_percent_of_their_mean_size": 12.3}, "rev-vdW-DF2 against r²SCAN+rVV10": {"on_each_member's_sign": {"agree": 2, "disagree": 0}, "on_each_pair's_order": {"agree": 1, "disagree": 0}, "mean_difference": 0.095, "mean_absolute_difference_as_percent_of_the_mean_size": 8.3, "mean_absolute_difference_in_changes_between_members_as_percent_of_their_mean_size": 13.8}, "CCSD(T) on a cluster against r²SCAN+rVV10": {"on_each_member's_sign": {"agree": 2, "disagree": 0}, "on_each_pair's_order": {"agree": 1, "disagree": 0}, "mean_difference": 0.105, "mean_absolute_difference_as_percent_of_the_mean_size": 9.2, "mean_absolute_difference_in_changes_between_members_as_percent_of_their_mean_size": 13.8}, "RPBE against r²SCAN+rVV10": {"on_each_member's_sign": {"agree": 2, "disagree": 0}, "on_each_pair's_order": {"agree": 1, "disagree": 0}, "mean_difference": 0.6, "mean_absolute_difference_as_percent_of_the_mean_size": 52.4, "mean_absolute_difference_in_changes_between_members_as_percent_of_their_mean_size": 76.9}, "ωB97M-V on a cluster against r²SCAN+rVV10": {"on_each_member's_sign": {"agree": 2, "disagree": 0}, "on_each_pair's_order": {"agree": 1, "disagree": 0}, "mean_difference": 0.09, "mean_absolute_difference_as_percent_of_the_mean_size": 7.9, "mean_absolute_difference_in_changes_between_members_as_percent_of_their_mean_size": 12.3}}}, {"quantity": "the reaction energy, in eV", "methods_and_checks": ["Plane-wave PAW DFT on slabs in VASP 6.6.1, with no zero-point terms. A learned potential proposed the structures, r²SCAN+rVV10 converged them, and any other method is a single point on those. Where 17 saddles from the same search were set against experiments, mostly for small molecules on silicon and metals, r²SCAN+rVV10's energy from the gas was off by 0.38 eV on average (70% of their mean size), and too low in 16. Against seven measured activation energies of eliminations from silanes, halodisilanes and germanes in the gas, r²SCAN+rVV10 with zero-point terms was off by 0.18 eV on average (8%), and missed our mark on the changes between like reactions (0.28 eV off, or about 100% of their mean size). On those molecules ωB97M-V (7%) and CCSD(T) (5%) met our marks. The highest step of one atom's removal didn't predict the measured activation energies of eight whole etches of Si and SiO₂, and missed our mark. Three of those, all by halogens or their atoms, had a stage for which no path to a stable product was found, and the other five were off by 0.8 eV on average (about 80%). These checks, and any counts of repeated searches, are from calculations in our DFT code, another code. The quickest 26 of 28 steps that were searched afresh in both codes had the same sort of outcome, though in one a search found only a part of the path. Their r²SCAN+rVV10 barriers and other energies differed by a mean 0.018 eV (under 2%), and by at most 0.05 eV but for two reaction energies (0.13 and 0.28 eV), whose searches probably found different products. The other 2 weren't compared. RPBE has no dispersion term, so can put a state that dispersion binds, as it does a large adsorbed molecule, far too high. The methods' agreement is therefore also counted without it. A value “on a cluster” is a hybrid's on the slab, corrected to the named method on a cluster that is cut from it, and so isn't independent of that hybrid's. A relay comes back unchanged, so it can't change this energy. Any differences here only show which forms of the surface and the product each case's search found."], "members": [{"member": "H₂O", "note": "Its own record lists a doubt.", "r²SCAN+rVV10": -0.56, "CCSD(T) on a cluster": -0.5, "HSE06-D3(BJ)": -0.4, "rev-vdW-DF2": -0.47, "RPBE": -0.66, "ωB97M-V on a cluster": -0.47}, {"member": "none", "note": "Its own record lists a doubt.", "r²SCAN+rVV10": -0.58, "CCSD(T) on a cluster": -0.53, "HSE06-D3(BJ)": -0.42, "rev-vdW-DF2": -0.5, "RPBE": -0.68, "ωB97M-V on a cluster": -0.5}], "agreement": {"margin": 0.03, "all methods but CCSD(T) on a cluster and RPBE and ωB97M-V on a cluster": {"on_each_member's_sign": {"agree": 2, "disagree": 0}, "on_each_pair's_order": {"agree": 0, "disagree": 0, "too_close_to_tell": 1}}, "all methods": {"on_each_member's_sign": {"agree": 2, "disagree": 0}, "on_each_pair's_order": {"agree": 0, "disagree": 0, "too_close_to_tell": 1}}, "HSE06-D3(BJ) against r²SCAN+rVV10": {"on_each_member's_sign": {"agree": 2, "disagree": 0}, "on_each_pair's_order": {"agree": 0, "disagree": 0, "too_close_to_tell": 1}, "mean_difference": 0.16, "mean_absolute_difference_as_percent_of_the_mean_size": 28.1, "mean_absolute_difference_in_changes_between_members_as_percent_of_their_mean_size": null}, "rev-vdW-DF2 against r²SCAN+rVV10": {"on_each_member's_sign": {"agree": 2, "disagree": 0}, "on_each_pair's_order": {"agree": 0, "disagree": 0, "too_close_to_tell": 1}, "mean_difference": 0.085, "mean_absolute_difference_as_percent_of_the_mean_size": 14.9, "mean_absolute_difference_in_changes_between_members_as_percent_of_their_mean_size": null}, "CCSD(T) on a cluster against r²SCAN+rVV10": {"on_each_member's_sign": {"agree": 2, "disagree": 0}, "on_each_pair's_order": {"agree": 0, "disagree": 0, "too_close_to_tell": 1}, "mean_difference": 0.055, "mean_absolute_difference_as_percent_of_the_mean_size": 9.6, "mean_absolute_difference_in_changes_between_members_as_percent_of_their_mean_size": null}, "RPBE against r²SCAN+rVV10": {"on_each_member's_sign": {"agree": 2, "disagree": 0}, "on_each_pair's_order": {"agree": 0, "disagree": 0, "too_close_to_tell": 1}, "mean_difference": -0.1, "mean_absolute_difference_as_percent_of_the_mean_size": 17.5, "mean_absolute_difference_in_changes_between_members_as_percent_of_their_mean_size": null}, "ωB97M-V on a cluster against r²SCAN+rVV10": {"on_each_member's_sign": {"agree": 2, "disagree": 0}, "on_each_pair's_order": {"agree": 0, "disagree": 0, "too_close_to_tell": 1}, "mean_difference": 0.085, "mean_absolute_difference_as_percent_of_the_mean_size": 14.9, "mean_absolute_difference_in_changes_between_members_as_percent_of_their_mean_size": null}}}]}